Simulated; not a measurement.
{"formula": "Be2C", "space_group": "Fm-3m", "property": "point defect", "of": {"defect": "Al on Be's site"}, "method": {"name": "r²SCAN supercell at one k-point, searched from several starting structures in PBEsol, corrected for its size, and set against HSE06's band edges", "program": "VASP 6.6.1, with our DFT code for the band edges and the permittivity, and pydefect 0.10.1 for the correction"}, "notes": ["Charges from +1 to −1 were calculated, in a supercell of 108 atoms whose images lie 9.7 Å apart. There, at one mean-value k-point, away from Γ, VASP relaxed ten defect structures with PBEsol, and then, with r²SCAN, the best at each charge that the defect held. A relaxation stops, often at its first step in the second functional, once it is predicted to gain under 4 meV more in the first or 8 meV in the second, and that gain is counted. One that runs out of steps may have up to 50 meV left. The size correction (after Kumagai and Oba) uses a static permittivity of 14.5.", "Aligned by the mean electrostatic potential, HSE06's valence-band top lies 0.45 eV below r²SCAN's, and its conduction-band bottom 0.06 eV below r²SCAN's, whose gap is 1.52 eV with the supercell's settings. Unless it is said below, a deep level stays put while those edges move, so its depth changes by that edge's shift.", "Only the nearest neighbours are listed, so longer bonds may be left out.", "The remaining notes are on the crystal's structure and ground state.", "The gap in r²SCAN is typically 20 to 30% too narrow, by our tests."], "caution": "Some of these results are doubtful; see the notes after them.", "structure": {"cell": {"a": 4.321}, "sites": [["Be", "8c", 0.25, 0.25, 0.25], ["C", "4a", 0, 0, 0]], "relaxed_in": "r²SCAN", "starting_structure": "a measured one from the Crystallography Open Database"}, "values": {"host_band_gap_eV": 1.91, "stable_charges": [1, 0], "transition_levels": [{"charges": "+1/0", "above_valence_band_eV": 1.89, "below_conduction_band_eV": 0.02, "kind": "shallow donor"}], "formation_energy_with_fermi_level_at_valence_band_top_eV": {"+1": 0.62, "0": 2.52}, "formation_energy_with_fermi_level_in_mid_gap_eV": 1.58, "growth_for_these_energies": {"favours_the_defect": "most", "chemical_potentials_from_elements_at_0_K_eV": {"Al": 0.0, "Be": -0.18}, "in_equilibrium_with": ["elemental Al", "solid Al₄C₃ from the Materials Project"]}}, "ground_state": {"method": "r²SCAN", "program": "our DFT code", "energy_above_hull_meV_per_atom": 0, "magnetic_order": "none"}, "notes_on_the_results": {"notes": ["The level (+1/0) is shallow: no deeper state of its electron was found by a search that began in PBEsol, and a hydrogen-like model with a calculated band mass of 0.29 free-electron masses binds it by roughly 0.019 eV.", "At a charge of +1, it has 4 C at 1.93 Å and 6 Be at 2.27 Å, where Be had 4 C at 1.87 Å and 6 Be at 2.16 Å.", "At a charge of −1 the extra electrons spread widely from each of the search's usual starting structures that settled in PBEsol, whose conduction band lies too low. So four distorted starting structures were relaxed again at a k-point where that band lies 0.92 eV higher. None gave a settled structure with those electrons localised in the gap. A DX centre isn't ruled out."], "on_the_method": {"known_error": "Twenty donors' levels were 0.15 eV from measured ones on average, but the seven deeper than 0.1 eV were 0.4 off and the worst 1.4; formation energies were 0.5 eV off for Schottky and Frenkel pairs, nearly all in halides, and a like calculation of neutral oxygen vacancies was 0.8 eV off."}}, "run_times": {"this_property": ["Our DFT code, r²SCAN single point (3 atoms, 432 k-points): 4 s on 4 vCPUs (AMD EPYC).", "Our DFT code, HSE06 single point with band energies (3 atoms, 432 k-points, bands at 1 k-point): 5 s on 16 vCPUs (AMD EPYC).", "Our DFT code, r²SCAN single point with band energies (3 atoms, 10×10×10 k-mesh, bands at 4 k-points): 4 s on 4 vCPUs (AMD EPYC).", "Our DFT code, r²SCAN DFPT Γ-point phonons, permittivity and Born charges with their ground state (3 atoms, 432 k-points, further k-points of its own for the field's response): 6 s on 4 vCPUs (AMD EPYC).", "pydefect, finite-size charge corrections, 9 runs: 2 s each on 4 vCPUs, summing to 18 s.", "Its runs, timed or not, include those on the perfect crystal, and any on an element, but not those behind its hull of competing phases."]}}